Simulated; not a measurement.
{"formula": "Fe8Co2Si", "space_group": "C2/m", "property": "magnetocrystalline anisotropy and orbital moments", "method": {"name": "r²SCAN with spin–orbit coupling, in the projected form, by second variation, summed by tetrahedra, without the spins' canting", "program": "dft", "known_error": "On 20 ferromagnetic metals in our tests, given their measured structures and orders, it had the measured easy direction for 16 and the anisotropy constant within a factor of two for 10, but another order can reverse its sign. r²SCAN has no unique form for spins that can tilt. On 60 random magnets with small cells, in the DFT code but with smearing, older PAW data and coarser k-meshes, the spin–orbit part in its multicollinear form, which we trust less, differed from the projected form's by a median of 21%, and had the other sign for 6."}, "notes": ["The anisotropy field is 2K/M, the magnetic hardness is √(K/μ₀M²), and the bound on the energy product is for a coercivity as large as that field.", "The anisotropy is for 0 K, and includes the dipolar energy. We haven't tested the orbital moments against measurements.", "An element's sites are numbered as they come in the structure.", "The remaining notes are on the crystal's structure and ground state.", "r²SCAN puts the magnetic metals Cr, Fe and Co too low in energy beside many of their compounds, so one that has been made can seem unstable, most of all where that element is among its competing phases.", "r²SCAN can give a metal moments that are too large, or that the real one lacks, and can choose the wrong order."], "structure": {"cell": {"a": 14.345, "b": 2.881, "c": 6.323, "beta": 105.11}, "sites": [["Fe", "4i", 0.0914, 0, 0.4516], ["Fe", "4i", 0.1797, 0, 0.9053], ["Fe", "4i", 0.361, 0, 0.8167], ["Fe", "4i", 0.456, 0, 0.2734], ["Co", "4i", 0.2726, 0, 0.3642], ["Si", "2a", 0, 0, 0]], "relaxed_in": "r²SCAN", "starting_structure": "a calculated one from the Alexandria database"}, "values": {"anisotropy_constant_MJ_per_m3": 0.91, "anisotropy_energy_meV_per_magnetic_atom": 0.072, "easy_axis": "b", "hard_axis": "[0.57 0 1]", "direction_is_clear_of_the_k_point_error": true, "anisotropy_field_T": 1.0, "magnetic_hardness_parameter": 0.47, "bound_on_the_energy_product_kJ_per_m3": 1001, "spin_magnetisation_T": 2.25, "orbital_moments_μB": {"spins along b": {"Fe1": 0.051, "Fe2": 0.052, "Fe3": 0.066, "Fe4": 0.067, "Co": 0.078, "Si": -0.003}, "spins along [−0.29 0 1]": {"Fe1": 0.048, "Fe2": 0.05, "Fe3": 0.058, "Fe4": 0.055, "Co": 0.072, "Si": -0.002}}}, "ground_state": {"method": "r²SCAN", "program": "dft", "energy_above_hull_meV_per_atom": 53, "magnetic_order": "ferromagnetic"}, "notes_on_the_results": {"notes": ["Spin–orbit coupling is added to the collinear state by second variation. In r²SCAN the spin moments within atomic spheres are Fe1 2.83, Fe2 2.84, Fe3 2.65, Fe4 2.55, Co 2.01, Si −0.13 μB. The magnetic atoms are taken to be those of Fe1, Fe2, Fe3, Fe4 and Co.", "The easiest direction is b. Spins along [−0.29 0 1] cost 0.072 meV per magnetic atom more, and along [0.57 0 1], the hardest, 0.093. The barrier between the first two is K = 0.91 MJ/m³, to within about 0.02 from the k-points and how they are summed.", "In meV per magnetic atom, the energy along [−0.29 0 1] less that along b is made of +0.066 from spin–orbit coupling in second variation with smearing, +0.001 from removing the smearing and +0.005 from the dipolar fields between the atoms (without a sample's shape). Half the change in each element's spin–orbit energy is Fe +0.043, Co +0.022, Si +0.000. That splits what two elements cause together equally between them, and would add up to the first part if second order were exact.", "Orbital moments are means over a site's atoms, projected on orthogonalised (Löwdin) atomic orbitals, in second variation, and positive where parallel to the atom's spin.", "The dipolar part is summed over the spin density of the run without spin–orbit coupling. It leaves out each atom's field on itself, taking an atom to be all the points that lie nearest to it.", "In its projected form, r²SCAN sees the spin density only along the direction that is being tested, so a tilt of the spins away from that direction has no exchange field. Symmetry lets the spins cant when they lie along some of these directions. The projected form leaves out the energy of that canting, which can exceed the whole anisotropy, and reverse its sign.", "The finest k-mesh has 3,240 points. The directions' energies are summed on it by tetrahedra, which have no smearing but converge more slowly with the k-mesh. The density, the spin and orbital moments and the elements' shares have a Gaussian smearing of 0.1 eV. The PAW data and the cutoff, of 561 eV, are the defaults of the DFT code."]}, "run_times": {"this_property": ["r²SCAN single point (11 atoms, 405 k-points, spin-polarised): 25 s on 8 vCPUs (Intel Xeon).", "NumPy and SciPy, dipolar sum over the spin density: 4 s on 8 vCPUs (Intel Xeon).", "r²SCAN single point with force-theorem magnetic anisotropy, continued from the converged state (11 atoms, 405 k-points, 3,240-point k-mesh for the non-self-consistent bands, spin-polarised): 6.3 min on 8 vCPUs (Intel Xeon).", "Together these used 55 vCPU-minutes."]}}